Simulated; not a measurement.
{"material": "amorphous In₅₂Sn₃₄Al₁₄ oxide", "family": "amorphous oxide semiconductors", "design": {"base": "In", "second": "Sn", "second_percent": 34, "third": "Al", "third_percent": 14, "fourth": null, "fourth_percent": 0}, "nominal_atomic_percent": {"Al": 5.24, "In": 19.48, "O": 62.55, "Sn": 12.73}, "method": "One cell of this glass, which learned potentials quenched from the melt and DFT then relaxed. One cell's values scatter about the glass's. Springs kept the hot anions from pairing. So fast a quench leaves more disorder than a real glass has, and the composition may really crystallise or unmix. VASP then calculated the cells in r²SCAN+rVV10 at one k-point, without spin. A cell counts as relaxed if no force is over 0.15 eV/Å. A learned potential proposes how the ions follow a strain or a field, and directions in which it slides are pinned. That can leave one cell's modulus a fifth too high. The moduli are Voigt's averages, an upper bound. Neighbours are counted within 1.32 times the cation's usual distance to its three nearest anions, and their means are over the cations. The mean bond length averages each kind of bond's median. The formation energy is from the elements' crystals and molecules, whose runs had their own cutoff and k-meshes, with no correction. The electrons' responses are plain r²SCAN's. ε∞ is from our DFT code, by perturbation theory on a 3×3×3 mesh, with the cells as VASP had relaxed them. The ions' part of κ is VASP's, with Born charges from a finite field at one k-point. The spectrum is VASP's, of independent electrons on a 3×3×3 mesh, with the empty bands raised by HSE06's shift. Tauc's line is fitted where α is 30,000 to 200,000 per cm, and no gap is given where it ends well below the cells' lowest transitions. The index is at 633 nm, from our DFT code's ε∞, with that spectrum's dispersion.", "check_against_measurements": {"summary": "Against measurements on dense films and bulk glasses of oxides and oxynitrides, this method's mean error, and its root-mean-square error in a change, were: density 1% low and 5% (45 cases); Young's modulus 18% low and 21% (29 cases); index 1% high and 3% (34 cases); dielectric constant κ 3% low and 37% (76 cases); Tauc gap 13% low and 23% (31 cases, and 1 with no value). Over amorphous materials of all sorts, they were 1% high and 2% for 50 bond lengths, and 1% high and 13% for 53 coordination numbers. No formation energy or thermal conductivity was compared. Those cases had ε∞ from VASP's finite field at one k-point, so the index and κ with our DFT code's ε∞ haven't been compared with measurements.", "properties": {"density": {"bar": "met", "least_change_taken_as_resolved": "12%"}, "Young's modulus": {"bar": "missed, with an error in a change of 21% (23% among films), against a bar of 11% and 64% for predicting no change", "least_change_taken_as_resolved": "26%"}, "refractive index": {"bar": "missed, with an error in a change of 4.1% among films, against a bar of 3.5% and 19% for predicting no change", "least_change_taken_as_resolved": "7%"}, "dielectric constant κ": {"bar": "missed, with an error in a change of 37% (45% among films), against a bar of 15% and 90% for predicting no change", "least_change_taken_as_resolved": "57%"}, "mean bond length": {"bar": "missed, with an error in a change of 2.7% among films, against a bar of 2% and 22% for predicting no change", "least_change_taken_as_resolved": "4%"}, "mean coordination number": {"bar": "missed, with an error in a change of 13% (15% among films), against a bar of 10% and 69% for predicting no change", "least_change_taken_as_resolved": "17%"}}}, "atoms_in_the_cell": {"Al": 5, "In": 19, "O": 62, "Sn": 13}, "density_g_per_cm3": 6.088, "youngs_modulus_gpa": 118.526, "mean_coordination": 5.514, "mean_bond_length_angstrom": 2.074, "formation_energy_ev_per_atom": -1.944, "static_dielectric_constant": 14.089, "refractive_index": 2.043, "bulk_modulus_gpa": 105.979, "shear_modulus_gpa": 45.115, "electronic_dielectric_constant": 3.99, "hse06_gap_between_levels_at_gamma_ev": 2.618, "failures": [], "structure_from_the_learned_potential": {"cubic_cell_side_angstrom": 10.997, "positions_angstrom": {"Al": [[9.588, 1.445, 4.72], [9.717, 2.606, 9.51], [2.306, 6.912, 9.834], [10.453, 6.419, 5.781], [5.911, 5.747, 2.688]], "In": [[10.146, 6.085, 10.444], [2.552, 9.873, 7.918], [4.495, 7.044, 7.851], [4.768, 4.84, 5.466], [1.799, 0.242, 2.956], [0.275, 3.927, 3.592], [5.197, 0.343, 0.703], [7.176, 1.493, 7.558], [7.22, 5.176, 8.648], [5.204, 9.05, 2.999], [9.023, 5.886, 2.437], [0.419, 8.401, 2.188], [1.152, 4.479, 8.461], [6.836, 7.505, 0.282], [7.52, 7.041, 5.522], [6.736, 3.421, 0.749], [4.286, 3.718, 8.624], [3.096, 6.145, 2.321], [6.57, 1.604, 3.735]], "O": [[2.34, 0.74, 6.865], [8.422, 2.278, 10.876], [2.302, 1.879, 1.543], [2.845, 1.662, 4.128], [10.865, 1.852, 10.908], [0.733, 6.518, 9.291], [9.955, 5.603, 4.263], [1.231, 0.178, 9.237], [10.041, 9.163, 3.536], [5.252, 7.242, 2.01], [9.38, 7.845, 6.002], [9.334, 0.823, 8.818], [1.508, 9.863, 4.532], [8.038, 7.948, 1.981], [10.104, 4.052, 1.874], [2.913, 7.97, 6.926], [10.974, 5.102, 6.82], [5.921, 7.463, 9.319], [8.299, 5.442, 6.766], [3.178, 5.679, 8.914], [10.581, 6.76, 1.344], [5.263, 2.125, 1.761], [2.154, 4.364, 2.996], [2.229, 7.863, 2.984], [5.9, 4.073, 9.974], [7.206, 5.353, 1.565], [8.185, 2.265, 5.825], [9.123, 10.971, 1.294], [5.191, 9.266, 0.029], [0.761, 7.455, 5.296], [8.281, 3.236, 8.368], [5.473, 5.192, 7.411], [4.258, 9.256, 4.801], [3.263, 3.686, 6.577], [5.486, 0.628, 5.301], [6.509, 0.499, 9.956], [3.723, 10.234, 2.087], [10.24, 0.263, 5.847], [8.154, 6.218, 10.171], [2.633, 7.181, 0.545], [7.177, 10.383, 7.441], [7.837, 2.653, 2.452], [1.246, 9.989, 1.164], [10.764, 1.486, 3.157], [3.444, 0.237, 10.55], [6.505, 5.681, 4.315], [10.848, 2.597, 7.891], [6.984, 8.949, 4.395], [6.048, 7.859, 6.665], [10.43, 4.215, 9.735], [0.49, 9.617, 7.331], [6.45, 10.625, 2.306], [4.614, 4.67, 2.127], [2.442, 3.107, 9.525], [4.664, 9.922, 7.801], [4.998, 3.045, 4.396], [3.725, 6.332, 4.492], [10.49, 2.944, 5.171], [7.891, 9.18, 10.15], [5.182, 2.105, 7.546], [2.784, 8.578, 9.524], [8.325, 0.436, 4.004]], "Sn": [[3.619, 2.95, 2.737], [8.248, 9.789, 2.866], [6.131, 9.541, 9.123], [5.811, 9.757, 6.029], [3.82, 1.795, 5.965], [9.414, 3.732, 6.676], [0.243, 0.644, 7.572], [9.638, 2.078, 1.578], [10.772, 9.3, 5.476], [3.058, 9.313, 0.376], [1.845, 1.505, 10.594], [8.458, 0.076, 10.43], [2.656, 8.032, 4.955]]}}, "structure_relaxed_by_dft": {"cubic_cell_side_angstrom": 10.979, "positions_angstrom": {"Al": [[9.573, 1.426, 4.715], [9.703, 2.607, 9.492], [2.307, 6.897, 9.808], [10.451, 6.401, 5.749], [5.904, 5.737, 2.685]], "In": [[10.129, 6.116, 10.365], [2.546, 9.854, 7.905], [4.494, 7.037, 7.838], [4.724, 4.85, 5.465], [1.806, 0.237, 2.964], [0.288, 3.895, 3.605], [5.188, 0.359, 0.708], [7.134, 1.493, 7.536], [7.202, 5.154, 8.64], [5.198, 9.038, 2.985], [9.037, 5.867, 2.399], [0.409, 8.397, 2.162], [1.161, 4.454, 8.407], [6.821, 7.489, 0.289], [7.516, 7.014, 5.51], [6.732, 3.41, 0.757], [4.269, 3.724, 8.626], [3.079, 6.141, 2.309], [6.573, 1.623, 3.769]], "O": [[2.316, 0.739, 6.861], [8.412, 2.269, 10.853], [2.315, 1.883, 1.544], [2.828, 1.671, 4.137], [10.854, 1.874, 10.89], [0.745, 6.511, 9.222], [9.922, 5.574, 4.252], [1.213, 0.154, 9.243], [10.035, 9.164, 3.531], [5.25, 7.23, 1.997], [9.371, 7.817, 5.994], [9.334, 0.809, 8.807], [1.514, 9.862, 4.555], [8.046, 7.933, 1.972], [10.113, 4.036, 1.876], [2.907, 7.949, 6.906], [10.954, 5.085, 6.787], [5.903, 7.451, 9.311], [8.269, 5.422, 6.765], [3.196, 5.664, 8.913], [10.582, 6.751, 1.3], [5.253, 2.132, 1.767], [2.153, 4.36, 2.998], [2.235, 7.885, 2.957], [5.888, 4.056, 9.971], [7.202, 5.336, 1.571], [8.147, 2.26, 5.792], [9.12, 10.949, 1.295], [5.182, 9.258, 0.037], [0.767, 7.438, 5.255], [8.253, 3.209, 8.348], [5.461, 5.166, 7.4], [4.26, 9.246, 4.792], [3.206, 3.694, 6.58], [5.474, 0.635, 5.315], [6.502, 0.507, 9.932], [3.712, 10.234, 2.092], [10.207, 0.253, 5.855], [8.132, 6.206, 10.155], [2.619, 7.168, 0.538], [7.176, 10.365, 7.429], [7.835, 2.644, 2.456], [1.24, 9.991, 1.141], [10.756, 1.474, 3.163], [3.444, 0.239, 10.521], [6.473, 5.664, 4.322], [10.829, 2.586, 7.881], [6.986, 8.928, 4.388], [6.045, 7.838, 6.653], [10.391, 4.233, 9.676], [0.478, 9.575, 7.335], [6.446, 10.614, 2.295], [4.602, 4.666, 2.125], [2.43, 3.098, 9.515], [4.66, 9.906, 7.782], [4.984, 3.05, 4.411], [3.702, 6.331, 4.468], [10.472, 2.917, 5.178], [7.888, 9.162, 10.133], [5.142, 2.104, 7.555], [2.799, 8.561, 9.501], [8.31, 0.426, 4.006]], "Sn": [[3.618, 2.947, 2.745], [8.234, 9.771, 2.858], [6.122, 9.525, 9.111], [5.815, 9.736, 6.012], [3.792, 1.801, 5.974], [9.384, 3.723, 6.662], [0.221, 0.624, 7.582], [9.633, 2.071, 1.579], [10.749, 9.28, 5.472], [3.054, 9.3, 0.377], [1.841, 1.494, 10.583], [8.445, 0.075, 10.415], [2.652, 8.038, 4.935]]}}, "run_times": ["r²SCAN response to a field in our DFT code, 4 runs (96 to 101 atoms): 26 to 32 s each on one H100."]}